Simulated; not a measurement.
{"formula": "Y2RhSn", "space_group": "P2_1/m", "property": "orbital make-up of the electronic states", "method": {"name": "r²SCAN, with Löwdin's projections of the states", "program": "our DFT code", "known_error": "In our tests on 61 crystals, our DFT code and VASP agreed within 0.05 eV on a centre and 1 point on a share nine times in ten, but another choice of orbitals often changes a share by 10 to 60% of itself, and typically moves a centre by 0.1 eV, or by 0.3 for an early metal's d and 0.7 for a metal's p."}, "notes": ["Our DFT code projects the states on free atoms' orbitals, made orthogonal by Löwdin's method, and our own script averages over energy, so counts and shares are approximate.", "A shell's centre is the mean energy of the middle 80% of its filled states, over all its element's atoms, and its marks are the means around their 10% and 90% points. Its count includes its share of the bonds, so a formally empty shell has one too.", "Energies are from the Fermi level, and states are counted down to −12 eV, or −17 for Y 4d, Sn 5s and Sn 5p. A shell may have gaps between its marks, so its centre is a mean and needn't be a level. Weight in a distant band can pull a mark far out, and the centre too.", "Densities of states are of both spins, and are converged to about 5%, except beside narrow peaks and in dips. Those at the Fermi level are averaged over about 0.1 eV, so beside a steep edge they take in its tail.", "The rest of the states lies in shells that aren't named, such as most elements' outer s, or in no orbital, as between the atoms. Most metals' empty p shells aren't projected on, so their neighbours' counts and shares take in part of that weight.", "The d shell of Y is wide enough to take in part of the neighbours' states, so its weight in the filled states and at the Fermi level can be too high.", "These states are calculated without spin–orbit coupling, which would split Sn 5p."], "structure": {"cell": {"a": 6.247, "b": 3.902, "c": 8.704, "beta": 110.13}, "sites": [["Y", "2e", 0.1747, 0.25, 0.3923], ["Y", "2e", 0.7456, 0.25, 0.9555], ["Rh", "2e", 0.1175, 0.25, 0.7959], ["Sn", "2e", 0.6278, 0.25, 0.2952]], "relaxed_in": "r²SCAN", "starting_structure": "a calculated one from the Alexandria database"}, "values": {"filled_shells": {"Y 4d": {"electrons_per_atom": 1.9, "centre_eV": -1.92, "lower_mark_eV": -4.7, "upper_mark_eV": -0.4}, "Rh 4d": {"electrons_per_atom": 8.4, "centre_eV": -2.44, "lower_mark_eV": -3.3, "upper_mark_eV": -1.4}, "Sn 5s": {"electrons_per_atom": 1.4, "centre_eV": -7.6, "lower_mark_eV": -8.4, "upper_mark_eV": -4.1}, "Sn 5p": {"electrons_per_atom": 3.1, "centre_eV": -2.31, "lower_mark_eV": -3.9, "upper_mark_eV": -0.5}}, "states_at_the_fermi_level_per_eV_per_atom": 0.42, "mean_states_per_eV_per_atom_in_ranges_from_the_fermi_level": {"−1.5 to 0 eV": 0.7, "−0.3 to 0 eV": 0.52, "0 to 0.3 eV": 0.44, "0 to 1.5 eV": 0.66}, "shares_at_the_fermi_level_percent": {"Y 4d": 44, "Sn 5p": 27, "Rh 4d": 15, "Sn 5s": 2, "the rest": 12}, "states_at_the_fermi_level_per_eV_per_atom_of_its_element": {"Y 4d": 0.37, "Rh 4d": 0.26, "Sn 5s": 0.032, "Sn 5p": 0.45}}, "ground_state": {"method": "r²SCAN", "program": "our DFT code", "energy_above_hull_meV_per_atom": 40, "magnetic_order": "none"}, "notes_on_the_results": {"notes": ["Within 1.5 eV of the Fermi level the density of states, per eV and atom and averaged over about 0.1 eV, is highest (1.01) at +0.80 eV. Within 1.5 eV of the Fermi level it is lowest (0.41) at −0.05 eV."]}, "run_times": {"this_property": ["Our DFT code, r²SCAN single point with density of states (8 atoms, 270 k-points, 1,496-point k-mesh for the density of states): 30 s on 16 vCPUs (AMD EPYC)."]}}